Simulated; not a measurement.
{"formula": "PdAu2F8", "space_group": "P2_1/c", "property": "band gap and magnetic moments under pressure", "method": {"name": "r²SCAN, from cells of slightly less and more volume with the shape and atoms relaxed, at 0 K", "program": "dft", "known_error": "In our tests of r²SCAN on nine mostly stiff crystals without moments, the gap's dE/d ln V was on average 1.0 eV from the measured one and its dE/dP 7 meV per GPa, though a soft crystal's error per GPa can be many times that, and those tests say nothing of a magnet's slopes."}, "notes": ["The slopes leave out spin–orbit coupling, which can change them.", "The remaining notes are on the crystal's structure and ground state.", "r²SCAN can choose the wrong magnetic order, or give one to a crystal that really has none."], "caution": "Some of these results are doubtful; see the notes after them.", "structure": {"cell": {"a": 5.193, "b": 10.935, "c": 7.656, "beta": 133.37}, "sites": [["Pd", "2a", 0, 0, 0], ["Au", "4e", 0.2522, 0.186, 0.5172], ["F", "4e", 0.0662, 0.6027, 0.2943], ["F", "4e", 0.0681, 0.1553, 0.857], ["F", "4e", 0.4424, 0.0284, 0.6785], ["F", "4e", 0.455, 0.7293, 0.182]], "relaxed_in": "r²SCAN", "starting_structure": "a measured one from the Crystallography Open Database"}, "values": {"gap_slope_with_pressure_meV_per_GPa": null, "gap_slope_with_log_volume_eV": null, "least_direct_gap_slope_with_log_volume_eV": 0.81, "log_moment_slope_with_log_volume": -0.04, "hydrostatic_bulk_modulus_GPa": 23.6}, "ground_state": {"method": "r²SCAN", "program": "dft", "energy_above_hull_meV_per_atom": 0, "band_gap_eV": 1.72, "band_gap_with_spin_orbit_eV": 1.66, "magnetic_order": "antiferromagnetic"}, "notes_on_the_results": {"notes": ["With 2% less and more volume (steps of 0.02 in ln V), and the shape and atoms relaxed, in the same magnetic order, the pressure changes by +0.51 and −0.43 GPa, which is a bulk modulus of 23.6 GPa. Each 1% of volume changes a by 0.63%, b by 0.16% and c by 0.08%, and the angles too.", "The r²SCAN gap changes by −21 meV when squeezed and by +12 meV when stretched. Those make no single slope, as the bottom of the conduction bands moves to another k-point when stretched. The squeezed side alone gives a dE/d ln V of 1.05 eV and the stretched side 0.62, and neither counts as a result.", "The least direct gap changes by −18 meV when squeezed and by +15 meV when stretched, so its dE/d ln V is 0.81 eV and its dE/dP is −34.5 meV per GPa.", "The integral of the spin density's size, which is 0.19 μB per atom, changes by +0.08% when squeezed and by −0.08% when stretched, so d ln m/d ln V is −0.04.", "A slope of under 1 eV in the volume is within the method's error, so even its sign is unsure.", "The remaining notes are on the crystal's structure and ground state.", "Without a U, the gap in r²SCAN of a compound with moments on an open d shell can be several times too narrow."]}, "run_times": {"this_property": ["r²SCAN relaxation in a fixed cell, 9 runs (22 atoms, 128 k-points, spin-polarised): from 54 s (3 steps) to 1.7 min (5 steps) on 16 vCPUs (AMD EPYC), summing to 11 min.", "r²SCAN single point with band energies, 3 runs (22 atoms, 128 k-points, bands at 36 k-points, spin-polarised): 29 to 36 s each on 16 vCPUs (AMD EPYC), summing to 1.7 min.", "Together these used 3.3 vCPU-hours."]}}